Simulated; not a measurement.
{"formula": "Fe2CoPt8", "space_group": "C2/m", "property": "orbital make-up of the electronic states", "method": {"name": "r²SCAN, with Löwdin's projections of the states", "program": "our DFT code", "known_error": "In our tests on 61 crystals, our DFT code and VASP agreed within 0.05 eV on a centre and 1 point on a share nine times in ten, but another choice of orbitals often changes a share by 10 to 60% of itself, and typically moves a centre by 0.1 eV, or by 0.3 for an early metal's d and 0.7 for a metal's p."}, "notes": ["Our DFT code projects the states on free atoms' orbitals, made orthogonal by Löwdin's method, and our own script averages over energy, so counts and shares are approximate.", "A shell's centre is the mean energy of the middle 80% of its filled states, over all its element's atoms, and its marks are the means around their 10% and 90% points. Its count includes its share of the bonds, so a formally empty shell has one too.", "Energies are from the Fermi level, and states are counted down to −12 eV. A shell may have gaps between its marks, so its centre is a mean and needn't be a level. Weight in a distant band can pull a mark far out, and the centre too.", "Densities of states are of both spins, and are converged to about 5%, except beside narrow peaks and in dips. Those at the Fermi level are averaged over about 0.1 eV, so beside a steep edge they take in its tail.", "The rest of the states lies in shells that aren't named, such as most elements' outer s, or in no orbital, as between the atoms. Most metals' empty p shells aren't projected on, so their neighbours' counts and shares take in part of that weight.", "These states are calculated without spin–orbit coupling, which would split Pt 5d.", "The remaining notes are on the crystal's structure and ground state.", "r²SCAN puts the magnetic metals Cr, Fe and Co too low in energy beside many of their compounds, so one that has been made can seem unstable, most of all where that element is among its competing phases.", "r²SCAN can give a metal moments that are too large, or that the real one lacks, and can choose the wrong order."], "values": {"filled_shells": {"Fe 3d": {"electrons_per_atom": 6.4, "centre_eV": -3.85, "lower_mark_eV": -6.0, "upper_mark_eV": -1.1}, "Co 3d": {"electrons_per_atom": 7.6, "centre_eV": -2.69, "lower_mark_eV": -5.0, "upper_mark_eV": -0.6}, "Pt 5d": {"electrons_per_atom": 9.0, "centre_eV": -3.58, "lower_mark_eV": -6.2, "upper_mark_eV": -1.0}}, "states_at_the_fermi_level_per_eV_per_atom": 0.71, "mean_states_per_eV_per_atom_in_ranges_from_the_fermi_level": {"−1.5 to 0 eV": 1.04, "−0.3 to 0 eV": 0.77, "0 to 0.3 eV": 0.68, "0 to 1.5 eV": 0.85}, "shares_at_the_fermi_level_percent": {"Pt 5d": 60, "Fe 3d": 18, "Co 3d": 11, "the rest": 12}, "states_at_the_fermi_level_per_eV_per_atom_of_its_element": {"Fe 3d": 0.7, "Co 3d": 0.84, "Pt 5d": 0.59}}, "structure": {"cell": {"a": 13.86, "b": 3.91, "c": 6.16, "beta": 106.22}, "sites": [["Fe", "4i", 0.2753, 0, 0.353], ["Co", "2a", 0, 0, 0], ["Pt", "4i", 0.0986, 0, 0.4543], ["Pt", "4i", 0.1804, 0, 0.9164], ["Pt", "4i", 0.3592, 0, 0.8054], ["Pt", "4i", 0.4542, 0, 0.2708]], "relaxed_in": "r²SCAN", "starting_structure": "a calculated one from the Alexandria database"}, "ground_state": {"method": "r²SCAN", "program": "our DFT code", "energy_above_hull_meV_per_atom": 50, "magnetic_order": "ferromagnetic"}, "notes_on_the_results": {"notes": ["Within 1.5 eV of the Fermi level the density of states, per eV and atom and averaged over about 0.1 eV, is highest (1.35) at the lower end of that range. Within 1.5 eV of the Fermi level it is lowest (0.62) at +0.30 eV."]}, "run_times": {"this_property": ["Our DFT code, r²SCAN single point with density of states (11 atoms, 600 k-points, 3,564-point k-mesh for the density of states, spin-polarised): 2.6 min on 16 vCPUs (AMD EPYC)."]}}